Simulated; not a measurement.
{"formula": "Ra2CaPuO6", "space_group": "C2/m", "property": "orbital make-up of the electronic states", "method": {"name": "r²SCAN+U (U = 1 eV on Pu), with Löwdin's projections of the states", "program": "dft", "known_error": "We haven't tested it with a U on an f shell, and without a U another choice of orbitals often changes a share by 10 to 60% of itself, and typically moves a centre by 0.1 eV, or by 0.3 for an early metal's d and 0.7 for a metal's p."}, "notes": ["The DFT code projects the states on free atoms' orbitals, made orthogonal by Löwdin's method, and our own script averages over energy, so counts and shares are approximate.", "A shell's centre is the mean energy of the middle 80% of its filled states, over all its element's atoms, and its marks are the means around their 10% and 90% points. Its count includes its share of the bonds, so a formally empty shell has one too.", "What a shell has below the lowest energy that is counted, as in the 2s bands of N, O and F, is left out, so its count can be short.", "Energies are from the valence-band top, and states are counted down to −12 eV. A shell may have gaps between its marks, so its centre is a mean and needn't be a level. Weight in a distant band can pull a mark far out, and the centre too.", "The U lowers the filled states of the shell that it acts on and raises the empty ones, so these figures depend on its size.", "In reality the 5f states of Pu are much changed by spin–orbit coupling and by correlation, which are left out, so their figures are only a rough guide.", "The shares of the highest filled and the lowest empty state are means over any states that are degenerate with them. Those within 0.3 eV can differ, since a flatter band nearby can outweigh that state.", "The rest of the states lies in shells that aren't named, such as most elements' outer s, or in no orbital, as between the atoms. Most metals' empty p shells aren't projected on, so their neighbours' counts and shares take in part of that weight.", "The empty d shells of Ra and Ca are projected on for the shares, and not for the counts.", "The d shells of Ra, Ca and Pu are wide enough to take in part of the neighbours' states, so their weight in the filled states can be too high.", "The remaining notes are on the crystal's structure and ground state.", "Nearly all the compounds of Ra from which the hull is built are copies of like elements' compounds, so a missing competing phase is likelier than usual.", "With spin–orbit coupling a gap in r²SCAN+U is usually too narrow, so it needn't be nearer the real one than the gap without.", "r²SCAN+U can choose the wrong magnetic order, or give one to a crystal that really has none."], "caution": "The crystal's structure or ground state is in some doubt; see the notes after the results.", "structure": {"cell": {"a": 10.676, "b": 6.16, "c": 6.208, "beta": 125.23}, "sites": [["Ra", "4i", 0.25, 0, 0.75], ["Ca", "2a", 0, 0, 0], ["Pu", "2d", 0, 0.5, 0.5], ["O", "4i", 0.2643, 0, 0.2267], ["O", "8j", 0.0183, 0.2642, 0.2824]], "relaxed_in": "r²SCAN+U (U = 1 eV on Pu)", "starting_structure": "a guess, made by putting other elements into another crystal's structure, with its cell estimated from like compounds, by learned potentials and a fit to DFT's volumes"}, "values": {"filled_shells": {"Pu 6d": {"electrons_per_atom": 1.8, "centre_eV": -3.62, "lower_mark_eV": -7.6, "upper_mark_eV": -3.0}, "Pu 5f": {"electrons_per_atom": 4.7, "centre_eV": -2.18, "lower_mark_eV": -3.1, "upper_mark_eV": -0.5}, "O 2p": {"electrons_per_atom": 4.9, "centre_eV": -2.44, "lower_mark_eV": -3.7, "upper_mark_eV": -1.2}}, "shares_within_0.3_eV_of_the_valence_band_top_percent": {"Pu 5f": 56, "O 2p": 37, "Ra 6d": 4, "Ca 3d": 1, "the rest": 2}, "shares_within_0.3_eV_of_the_conduction_band_bottom_percent": {"Pu 5f": 80, "O 2p": 15, "Ra 6d": 2, "Ca 3d": 1, "the rest": 2}, "shares_of_the_highest_filled_state_percent": {"Pu 5f": 52, "O 2p": 45, "the rest": 3}, "shares_of_the_lowest_empty_state_percent": {"Pu 5f": 79, "O 2p": 14, "Ra 6d": 3, "Ca 3d": 1, "the rest": 2}}, "ground_state": {"method": "r²SCAN+U", "program": "dft", "energy_above_hull_meV_per_atom": 0, "magnetic_order": "antiferromagnetic"}, "notes_on_the_results": {"notes": ["The remaining notes are on the crystal's structure and ground state.", "The crystal's relaxation began in space group P2_1/c with 20 atoms in the primitive cell, and ended within 0.03 Å of the higher symmetry of space group C2/m.", "The ground state's moments on plutonium are the spins alone, without the orbital moments that spin–orbit coupling brings. The real moments on plutonium, and their order, may be quite different, or they may vanish.", "The electrons with a U may settle in several states, and this is the lowest that a search found in this cell."]}, "run_times": {"this_property": ["r²SCAN+U single point with density of states, 2 runs (40 atoms, 36 k-points, 324-point k-mesh for the density of states, spin-polarised): 6.8 to 8.0 min each on 16 vCPUs (Intel Xeon).", "Of these, the runs added for the analysis of the shells (methods run: r²SCAN+U) used 1.8 vCPU-hours.", "Of these, the runs added for the analysis of the band edges (methods run: r²SCAN+U) used 2.1 vCPU-hours.", "A calculation may also rest on runs that weren't added for it."]}}